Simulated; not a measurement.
{"formula": "YIrO5", "space_group": "C2/c", "property": "relaxed structure and formation energy", "method": {"name": "r²SCAN", "program": "our DFT code", "known_error": "On oxides and halides in our tests, it missed measured formation enthalpies by 0.07 eV per atom and volumes by 1% on average. Its competing phases and elements may have used any of our builds. Put on one zero, their energies agreed within 0.13 meV per atom in nine of ten, but about one magnetic run in fifty ended in another state."}, "notes": ["A learned potential took the relaxation's first steps, and DFT finished it. No distortion of lower symmetry was looked for, except any that an order of spins or orbitals brings, so the crystal may be unstable against one.", "The values with spin–orbit coupling rest on a further run, with no atom moved. All the others leave it out. In our tests on six compounds, our DFT code and VASP differed by 0.01 eV per atom on average in the coupling's effect on the formation energy.", "The hull is built from a list of measured and predicted phases of these elements, in the same method. Most of those were relaxed by a learned potential and then loosely by DFT, which in a few left the potential's cell as it was.", "In our tests the cohesive energies of 22 transition metals missed by 0.4 eV per atom on average, and a compound carries its elements' errors in proportion.", "The states at the Fermi level are averaged over about 0.1 eV.", "A label such as O1 counts that element's sites, in the structure's order.", "The formation energy is relative to hcp Y (ferromagnetic in r²SCAN, unlike the real metal; the moments lower that metal by about 40 meV per Y atom), fcc Ir and O₂ molecules.", "Our list of phases has no other structure of this formula, so none was compared."], "values": {"formation_energy_eV_per_atom": -1.684, "energy_above_hull_meV_per_atom": 135, "cohesive_energy_eV_per_atom": 5.32, "band_gap_eV": 0.0, "states_at_fermi_level_per_eV_per_atom": 0.43, "unenhanced_sommerfeld_coefficient_mJ_per_K2_per_mol_of_atoms": 1.01, "density_g_per_cm3": 6.18, "volume_Å3_per_atom": 13.87, "magnetic_order": "none", "formation_energy_with_spin_orbit_eV_per_atom": -1.703, "band_gap_with_spin_orbit_eV": 0.0, "states_at_fermi_level_with_spin_orbit_per_eV_per_atom": 0.32, "dimensions_of_bonding": 3, "is_polar": false, "nearest_neighbours_Å": {"Ir–O": 1.77, "Y–O": 2.22}, "neighbours": {"Y": "7 O at 2.22 to 2.38 Å [distorted YO₇ pentagonal bipyramid]", "Ir": "6 O (2 at 1.77, 2 at 1.94 and 2 at 1.95 Å) [IrO₆ octahedron, uneven bonds, angles 79 to 101°]", "O1": "2 Ir at 1.95 Å (141° apart) and 1 Y at 2.32 Å", "O2": "1 Ir at 1.94 Å and 2 Y at 2.22 and 2.38 Å", "O3": "1 Ir at 1.77 Å and 1 Y at 2.31 Å"}, "shortest_distances_of_other_pairs_Å": {"Y–Ir": 3.5, "Ir–Ir": 3.68, "Y–Y": 3.72}, "lowest_mixture_of_other_formulas": [{"formula": "Y3IrO7", "space_group": "Cmcm", "share_of_atoms": 0.524, "formation_energy_eV_per_atom": -2.945, "structure_is_from": "Alexandria"}, {"formula": "IrO2", "space_group": "P4_2/mnm", "share_of_atoms": 0.286, "formation_energy_eV_per_atom": -0.949, "structure_is_from": "the Materials Project"}, {"formula": "O2", "space_group": "C2/m", "share_of_atoms": 0.191, "formation_energy_eV_per_atom": -0.028, "structure_is_from": "the Materials Project"}], "energy_above_that_mixture_meV_per_atom": 135}, "structure": {"cell": {"a": 8.935, "b": 6.467, "c": 7.369, "beta": 114.21}, "sites": [["Y", "4e", 0, 0.4595, 0.25], ["Ir", "4a", 0, 0, 0], ["O", "4e", 0, 0.1008, 0.25], ["O", "8f", 0.0141, 0.2964, 0.9686], ["O", "8f", 0.2168, 0.0178, 0.6125]], "relaxed_in": "r²SCAN", "before_relaxation": {"source": "a calculated one from the Alexandria database", "space_group": "C2/c", "cell": {"a": 9.023, "b": 6.522, "c": 7.465, "beta": 114.28}, "sites": [["Y", "4e", 0, 0.4593, 0.25], ["Ir", "4a", 0, 0, 0], ["O", "4e", 0, 0.1005, 0.25], ["O", "8f", 0.0129, 0.2966, 0.968], ["O", "8f", 0.2194, 0.017, 0.6133]]}}, "notes_on_the_results": {"notes": ["Through its 7 O, Y shares edges with 2 Y and 2 Ir, and corners with 4 Ir. Through its 6 O, Ir shares edges with 2 Y, and corners with 4 Y and 2 Ir (Ir–O–Ir 141°).", "No lower state came from starting with parallel or opposed spins."]}, "run_times": {"relaxation_and_ground_state": ["The learned potential PET-MAD, first guess at the structure, which DFT may not use (14 atoms): 14 s on 4 vCPUs (AMD EPYC).", "Our DFT code, r²SCAN single point, 4 runs (14 atoms): from 9 s (144 k-points, light settings) to 16 s (48 k-points, spin-polarised) on 4 vCPUs (AMD EPYC), summing to 47 s.", "Our DFT code, r²SCAN single point, 9 runs: from 8 s (14 atoms, 144 k-points, spin-polarised, light settings) to 27 s (28 atoms, 72 k-points, spin-polarised, light settings) on 16 vCPUs (AMD EPYC), summing to 2.3 min.", "Our DFT code, r²SCAN relaxation (14 atoms, 245 k-points, 7 steps): 15 s on 16 vCPUs (AMD EPYC).", "Our DFT code, r²SCAN single point with band energies (14 atoms, 245 k-points, bands at 320 k-points): 13 s on 16 vCPUs (AMD EPYC).", "Our DFT code, r²SCAN single point with density of states (14 atoms, 128 k-points, 1,024-point k-mesh for the density of states): 12 s on 16 vCPUs (AMD EPYC).", "Our DFT code, r²SCAN+SOC single point with density of states (14 atoms, 128 k-points, 1,024-point k-mesh for the density of states): 39 s on 16 vCPUs (AMD EPYC).", "Together these used 61 vCPU-minutes."]}}